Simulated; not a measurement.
{"formula": "Mg6CoVO8", "space_group": "P4/mmm", "property": "orbital make-up of the electronic states", "method": {"name": "r²SCAN+U (U = 2.3 eV on Co and 1 eV on V), with Löwdin's projections of the states", "program": "our DFT code", "known_error": "In our tests on eleven compounds of Cr to Ni, VASP's U, which acts on other orbitals than our DFT code's, gave the d states 1 to 9 points more of the valence edge, in one made the lowest empty state another band's, and moved the d states' centre up by up to 0.4 eV and the anion's p down by up to 0.6 in the five where those were compared, while another choice of orbitals often changes a share by 10 to 60% of itself."}, "notes": ["Our DFT code projects the states on free atoms' orbitals, made orthogonal by Löwdin's method, and our own script averages over energy, so counts and shares are approximate.", "A shell's centre is the mean energy of the middle 80% of its filled states, over all its element's atoms, and its marks are the means around their 10% and 90% points. Its count includes its share of the bonds, so a formally empty shell has one too.", "What a shell has below the lowest energy that is counted, as in the 2s bands of N, O and F, is left out, so its count can be short.", "Energies are from the valence-band top, and states are counted down to −12 eV. A shell may have gaps between its marks, so its centre is a mean and needn't be a level. Weight in a distant band can pull a mark far out, and the centre too.", "The U lowers the filled states of the shell that it acts on and raises the empty ones, so these figures depend on its size.", "The shares of the highest filled and the lowest empty state are means over any states that are degenerate with them. Those within 0.3 eV can differ, since a flatter band nearby can outweigh that state.", "The rest of the states lies in shells that aren't named, such as most elements' outer s, or in no orbital, as between the atoms. Most metals' empty p shells aren't projected on, so their neighbours' counts and shares take in part of that weight.", "The remaining notes are on the crystal's structure and ground state.", "In our tests on oxides, the gap in r²SCAN with a U missed measured ones by 0.5 eV on average, and was about as often too wide as too narrow.", "r²SCAN+U can choose the wrong magnetic order, or give one to a crystal that really has none."], "caution": "The crystal's structure or ground state is in some doubt; see the notes after the results.", "structure": {"cell": {"a": 4.235, "c": 8.453}, "sites": [["Mg", "1a", 0, 0, 0], ["Mg", "1b", 0, 0, 0.5], ["Mg", "4i", 0, 0.5, 0.2484], ["Co", "1c", 0.5, 0.5, 0], ["V", "1d", 0.5, 0.5, 0.5], ["O", "2e", 0, 0.5, 0.5], ["O", "2f", 0, 0.5, 0], ["O", "2g", 0, 0, 0.25], ["O", "2h", 0.5, 0.5, 0.2478]], "relaxed_in": "r²SCAN+U (U = 2.3 eV on Co and 1 eV on V)", "starting_structure": "a calculated one from the Materials Project"}, "values": {"filled_shells": {"Co 3d": {"electrons_per_atom": 7.2, "centre_eV": -4.62, "lower_mark_eV": -7.4, "upper_mark_eV": -2.4}, "V 3d": {"electrons_per_atom": 3.6, "centre_eV": -1.33, "lower_mark_eV": -6.2, "upper_mark_eV": -0.1}, "O 2p": {"electrons_per_atom": 5.4, "centre_eV": -5.29, "lower_mark_eV": -7.3, "upper_mark_eV": -3.7}}, "shares_within_0.3_eV_of_the_valence_band_top_percent": {"V 3d": 85, "O 2p": 12, "Co 3d": 1, "the rest": 2}, "shares_within_0.3_eV_of_the_conduction_band_bottom_percent": {"Co 3d": 91, "O 2p": 5, "V 3d": 2, "the rest": 2}, "shares_of_the_highest_filled_state_percent": {"V 3d": 84, "O 2p": 16, "the rest": 1}, "shares_of_the_lowest_empty_state_percent": {"Co 3d": 93, "O 2p": 4, "the rest": 3}}, "ground_state": {"method": "r²SCAN+U", "program": "our DFT code", "energy_above_hull_meV_per_atom": 71, "magnetic_order": "antiferromagnetic"}, "notes_on_the_results": {"notes": ["The remaining notes are on the crystal's structure and ground state.", "The lowest calculated mixture of competing phases rests on the fitted energy of Co, with which that metal's compounds are usually off by 0.1 eV for each of its atoms, and seldom by over 0.3. Alloys and other metal-rich compounds of Co are left out in r²SCAN+U, and one of them might lower the mixture.", "The electrons with a U may settle in several states, and this is the lowest that a search found in this cell."]}, "run_times": {"this_property": ["Our DFT code, r²SCAN+U single point with density of states (32 atoms, 75 k-points, 700-point k-mesh for the density of states, spin-polarised): 2.4 min on 16 vCPUs (AMD EPYC)."]}}